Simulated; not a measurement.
{"formula": "Ga2Sn", "space_group": "I4/mmm", "property": "electric field gradients and quadrupole couplings", "method": {"name": "r²SCAN", "program": "dft", "known_error": "In our tests on 74 crystals, 83 quadrupole couplings of various elements lay typically 10% from the measured ones, and within 25% four times in five, though small ones can be far off."}, "notes": ["The gradients are for atoms at rest. Vzz is the tensor's principal value of largest size. A coupling is the size of eQVzz/h, for the isotope's tabulated quadrupole moment Q (Stone, IAEA, INDC(NDS)-0833, 2021).", "Spin–orbit coupling is left out, which can move the gradients at and beside Sn. In our tests it moved some heavy elements' by next to nothing, and Bi's in Bi₂Se₃ by over half.", "The remaining notes are on the crystal's structure and ground state.", "r²SCAN puts grey tin, the reference for Sn, about 0.1 eV per atom too far below white tin, the metal (against the real difference in Mehl et al., arXiv:2010.07168). So a metal's formation energy can be about 0.1 eV too high for each Sn atom, as our fit to measured intermetallics also finds, with a wide scatter. That changes its energy above the hull only where elemental Sn is a competing phase."], "caution": "Some of these results are doubtful; see the notes after them.", "values": {"sites": {"Ga": {"Vzz_1e21_V_per_m2": -1.09, "asymmetry": 0.0, "Vzz_axis": "along c", "isotope": "69Ga", "quadrupole_coupling_size_MHz": 4.52, "highest_NQR_line_MHz": 2.26}, "Sn": {"Vzz_1e21_V_per_m2": -1.29, "asymmetry": 0.0}}}, "structure": {"cell": {"a": 3.263, "c": 11.927}, "sites": [["Ga", "4e", 0, 0, 0.3201], ["Sn", "2a", 0, 0, 0]], "relaxed_in": "r²SCAN", "starting_structure": "a calculated one from the Alexandria database"}, "ground_state": {"method": "r²SCAN", "program": "dft", "energy_above_hull_meV_per_atom": 199, "magnetic_order": "none"}, "notes_on_the_results": {"notes": ["At Ga, a coarser mesh of k-points changes the gradient by 6%.", "By Löwdin's projections, Ga's p orbital along the axis of Vzz holds 0.61 electrons, and the two across it 0.58 each on average. These counts move charge from anions to cations, so they compare only between sites with like neighbours, and to about 0.03 electron. In our tests an imbalance of under 0.2 electron followed the gradient poorly.", "At Sn, a coarser mesh of k-points may change the gradient by up to a quarter, or by 0.04 × 10²¹ V/m² where it is small.", "The remaining notes are on the crystal's structure and ground state.", "The crystal's relaxation moved far from the starting structure."]}, "run_times": {"this_property": ["r²SCAN single point with electric field gradients (3 atoms, 18,000 k-points): 16 s on 16 vCPUs (AMD EPYC).", "r²SCAN single point with electric field gradients (3 atoms, 6,561 k-points): 10 s on 4 vCPUs (AMD EPYC).", "r²SCAN single point (3 atoms, 4,000 k-points): 15 s on 4 vCPUs (AMD EPYC).", "Together these used 5.9 vCPU-minutes."]}}